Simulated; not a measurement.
{"formula": "Ag2CdSiSe2S2", "space_group": "C2", "property": "point defect", "of": {"defect": "Sr on Ag's site"}, "method": {"name": "HSE06 supercell at one k-point, with the atoms held where r²SCAN left them after a search in PBEsol, and corrected for its size", "program": "VASP 6.6.1, with our DFT code for the band gap and the permittivities, and pydefect 0.10.1 for the correction"}, "notes": ["Charges from +1 to −1 were calculated, in a supercell of 48 atoms whose images lie 10.8 Å apart. There, at one mean-value k-point, away from Γ, VASP relaxed ten defect structures with PBEsol, and then, with r²SCAN, the best at each charge that the defect held. A relaxation stops, often at its first step in the second functional, once it is predicted to gain under 4 meV more in the first or 8 meV in the second, and that gain is counted. One that runs out of steps may have up to 50 meV left. The size correction (after Kumagai and Oba) uses a static permittivity of 8.7 to 10.2 by axis.", "Only the nearest neighbours are listed, so longer bonds may be left out.", "A shallow level's depth isn't the hybrid's own, since the model takes its mass and permittivity from the study in r²SCAN.", "The remaining notes are on the crystal's structure and ground state.", "r²SCAN puts Cu's and Ag's filled d levels too high, so such a compound's gap is typically 0.6 to 1.1 eV too narrow, and can close."], "caution": "Some of these results are doubtful; see the notes after them.", "values": {"host_band_gap_eV": 1.72, "stable_charges": [1, 0], "transition_levels": [{"charges": "+1/0", "above_valence_band_eV": 1.69, "below_conduction_band_eV": 0.03, "kind": "shallow donor"}]}, "structure": {"cell": {"a": 13.061, "b": 5.675, "c": 5.685, "beta": 115.06}, "sites": [["Ag", "4c", 0.2498, 0, 0.2875], ["Cd", "2a", 0, 0.5184, 0], ["Si", "2b", 0, 0.0255, 0.5], ["Se", "4c", 0.1207, 0.7959, 0.8344], ["S", "4c", 0.1065, 0.2337, 0.3819]], "relaxed_in": "r²SCAN", "starting_structure": "a calculated one from the Open Quantum Materials Database"}, "ground_state": {"method": "r²SCAN", "program": "our DFT code", "energy_above_hull_meV_per_atom": 33, "magnetic_order": "none"}, "notes_on_the_results": {"notes": ["VASP then ran HSE06 on two of the defect's structures and on the perfect cell, with the atoms held. Those are the states that were stable in r²SCAN or might become so, and the hybrid hasn't tested any other charge. The valence-band top is the perfect cell's highest level, moved by r²SCAN's step from its k-point to the true top, and the gap of 1.7 eV is HSE06's by our DFT code.", "As the Fermi level rises through the gap, the defect's charge goes from +1 to 0. (+1/0) is shallow: no deeper state of its electron was found, and a hydrogen-like model with a calculated band mass of 0.18 free-electron masses binds it by roughly 0.027 eV. No negative state was found to be stable in the gap.", "Counting from the valence-band top, the study from r²SCAN's energies, in the same gap, has (+1/0) shallow, about 0.027 eV from the conduction-band bottom by a hydrogen-like model.", "At a charge of +1, it has 2 S at 2.80 Å and 2 Se at 2.96 Å, where Ag had 2 S at 2.52 Å and 2 Se at 2.67 Å.", "In HSE06 some of the charge is in a band at a charge of 0, so that state is left out.", "At a charge of −1 the extra electrons spread widely from each of the search's usual starting structures that settled in PBEsol, whose conduction band lies too low. So four distorted starting structures were relaxed again at a k-point where that band lies 0.60 eV higher. None gave a settled structure with those electrons localised in the gap. A DX centre isn't ruled out.", "These further numbers aren't settled. A state at a charge of 0 isn't counted, since some of the charge is in a band. If it is counted, then by HSE06's own states, at +1 and 0, (+1/0) lies 0.54 eV inside the conduction band. The energy of so spread an electron depends on the cell. At its one k-point, the perfect crystal's lowest empty level lies 0.87 eV above the conduction-band bottom, and the electron gains up to 0.11 eV by exchange with itself."], "on_the_method": {"known_error": "Twenty donors' levels were 0.13 eV from measured ones on average, but the eight deeper than 0.1 eV were 0.3 off and the worst 1.2."}}, "run_times": {"this_property": ["Our DFT code, r²SCAN single point (8 atoms, 48 k-points): 9 s on 4 vCPUs (Intel Xeon 6975P-C).", "Our DFT code, HSE06 single point with band energies (8 atoms, 75 k-points, bands at 2 k-points): 75 s on 16 vCPUs (AMD EPYC).", "Our DFT code, r²SCAN single point with band energies (8 atoms, 5×5×5 k-mesh, bands at 4 k-points): 21 s on 4 vCPUs (AMD EPYC).", "Our DFT code, r²SCAN DFPT Γ-point phonons, permittivity and Born charges with their ground state (8 atoms, 128 k-points, further k-points of its own for the field's response): 4.7 min on 16 vCPUs (Intel Xeon).", "pydefect, finite-size charge corrections, 10 runs: 2 to 3 s each on 4 vCPUs (AMD EPYC), summing to 26 s.", "Its runs, timed or not, include those on the perfect crystal, and the semilocal search for the defect's structures."]}}